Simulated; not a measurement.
{"formula": "TaSe4", "space_group": "P4/mcc", "property": "phonon-limited electrical resistivity", "method": {"name": "An attempt at harmonic phonons and their coupling to the electrons by linear response in PBEsol, with spin–orbit coupling, and then at the Boltzmann equation, whose result our own script scales to the converged plasma energy", "program": "dft"}, "notes": ["The second relaxation has no spin–orbit coupling.", "It's in PBEsol since we don't run r²SCAN's linear response with spin–orbit coupling."], "caution": "Some of these results are doubtful; see the notes after them.", "structure": {"cell": {"a": 5.968, "c": 6.433}, "sites": [["Ta", "2a", 0, 0, 0.25], ["Se", "8m", 0.1338, 0.3333, 0]], "relaxed_in": "r²SCAN", "starting_structure": "a calculated one, made by putting other elements into a structure from the Materials Project or the Crystallography Open Database and relaxing it with the learned potential PET-OMat"}, "values": {"resistivity_300K_microohm_cm": null}, "ground_state": {"method": "r²SCAN", "program": "dft", "energy_above_hull_meV_per_atom": 46, "magnetic_order": "none"}, "notes_on_the_results": {"notes": ["No value is given. Its phonons are real at the calculated wavevectors but come out imaginary between them, as they do in a crystal that is nearly unstable, or on a mesh that is too coarse. There were 2 runs, in which the phonons' mesh, the k-points and the Fermi surface's mesh stood for supercells of the following widths. At 13, 38 and 102 Å, some phonons came out imaginary between the calculated wavevectors, and λ was 0.81. At 18, 35 and 94 Å, some phonons came out imaginary between the calculated wavevectors, and λ was 1.24. No larger mesh was tried, by our limits on a calculation's memory and time.", "The run's numbers follow all the same. They may be far off.", "The DFT code relaxed the crystal again in PBEsol, where its volume is 4.0% smaller. Linear response gave its harmonic phonons and their coupling to the electrons, with spin–orbit coupling, on a mesh that stands for a supercell 18 Å wide. The electrons' smearing of 0.4 eV, with which the phonons were calculated, can hide a weak charge-density wave. For the sums over the Fermi surface, the phonons and their coupling were interpolated onto a much denser mesh.", "By the Boltzmann equation, phonons give a perfect crystal 115 μΩ cm at 300 K, as the inverse of its mean conductivity. It is 124 in the plane of a and b, and 100 along c.", "Carriers, in PBEsol: a plasma energy of 2.78 eV, 0.25 states per eV per atom at the Fermi level, and a root mean square speed of 0.51 × 10⁶ m/s. The plasma energy is a root mean square over directions. It is 2.17 in the plane of a and b, and 3.72 along c.", "Scattering: λ = 1.24, and λ_tr = 1.16 with each collision counted by how much it turns the current. Half of λ_tr comes from phonons under 4.6 meV. The lifetime, by Drude's formula, is 5.50 fs.", "In μΩ cm, the resistivity is 1207 λ_tr over the square of the plasma energy in eV, times 0.99 for how fully 300 K excites the phonons, and times 0.64 for the rest: the current favours the states that scatter least, and the bands change within kT of the Fermi level. With only the temperature and the phonons' excitation changed, as in Ziman's formula, it rises by 0.340% per K at 300 K, and falls to 26.3 μΩ cm at 77 K, where that formula errs high. Half of the resistivity at 77 K comes from phonons under 4.4 meV.", "The mean free path, weighted by the current, is 5.41 nm. A square wire 8 nm wide along c, the best of three directions at right angles, would have 129 μΩ cm, if its walls scatter every electron diffusely. Wires in other directions may differ: in our two tests on cubic metals, they gave up to 7% more in NiAl, and about twice as much in ReO₃.", "By Drude's formula, the resistivity is scaled from the plasma energy on the Fermi surface's mesh to the converged one. The mean free path isn't scaled, and its change with the mesh isn't given. With an eighth of the points on the mesh for the Fermi surface, the resistivity comes out 2% lower, and changes by up to 2% along single directions, and the wire's differs by 2%. The full mesh's density of states is within 3% of the converged one. These numbers are from the run at 18, 35 and 94 Å. At q = (0, 0, 0.5), q = (0.5, 0, 0.5) and q = (0.5, 0.5, 0.5) in the reciprocal axes of the cell that is given, where a distortion would double the primitive cell, the phonons are merely interpolated, so an instability there could be missed. The usual correction of the interpolated phonons, from a finer mesh of k-points, couldn't be had, so they are interpolated plainly, which can put λ a fifth or more off."], "on_the_method": {"known_error": "In our tests on 16 heavy metals it gave 0.6 to 1.3 times the measured resistivities, and typically 0.85 times. Those runs had passed the checks that this one failed."}}, "run_times": {"this_property": ["PBEsol single point, 2 runs (10 atoms): 7 s (36 k-points) and 27 s (392 k-points) on 4 vCPUs (Intel Xeon).", "PBEsol relaxation (10 atoms, 192 k-points, 7 steps): 26 s on 4 vCPUs (Intel Xeon).", "PBEsol+SOC DFPT electron–phonon coupling with its ground state, Boltzmann resistivity and Eliashberg equations, 2 runs (10 atoms): 51 min (6×6×6 k-mesh, 3×3×3 q-mesh, 16×16×16 fine k- and q-mesh) and 75 min (216 k-points, 8-point q-mesh, 4,096-point fine k- and q-mesh) on 60 vCPUs (Intel Xeon).", "Together these used 126 vCPU-hours."]}}